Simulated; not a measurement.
{"formula": "La3Ge6N11", "space_group": "P4bm", "property": "spin–orbit splittings at the band edges", "method": {"name": "r²SCAN with spin–orbit coupling", "program": "dft", "known_error": "In our tests on 11 semiconductors with no atom heavier than tellurium, r²SCAN's split-off energies were typically 5% under the measured ones (in Carrier and Wei, arXiv:cond-mat/0403409), while its gaps are usually too narrow, and its spin splittings have had only one test against measurement (Sakano et al., arXiv:1205.3005)."}, "notes": ["The bands, and so the gap, were made self-consistent with spin–orbit coupling, with no atom moved.", "The remaining notes are on the crystal's structure and ground state.", "The gap in r²SCAN is typically 20 to 30% too narrow, by our tests."], "values": {"r²SCAN_gap_without_the_coupling_eV": 3.44, "r²SCAN_gap_with_the_coupling_eV": 3.44, "valence_top_at": "Z", "conduction_bottom_at": "Z", "valence_spin_splitting_meV": 0, "valence_spin_splitting_coefficient_α_eV_Å": "under 0.05", "conduction_spin_splitting_meV": 0, "conduction_spin_splitting_coefficient_α_eV_Å": "under 0.05"}, "structure": {"cell": {"a": 10.536, "c": 5.115}, "sites": [["La", "2a", 0, 0, 0], ["La", "4c", 0.1797, 0.6797, 0.0108], ["Ge", "4c", 0.3811, 0.8811, 0.063], ["Ge", "8d", 0.079, 0.2084, 0.547], ["N", "2b", 0.5, 0, 0.1143], ["N", "4c", 0.3487, 0.8487, 0.7108], ["N", "8d", 0.0788, 0.2214, 0.1877], ["N", "8d", 0.0804, 0.8177, 0.678]], "relaxed_in": "r²SCAN", "starting_structure": "a guess, made by putting other elements into another crystal's structure, and relaxing or resizing it with learned potentials"}, "ground_state": {"method": "r²SCAN", "program": "dft", "energy_above_hull_meV_per_atom": 0, "magnetic_order": "none"}, "notes_on_the_results": {"notes": ["Without the coupling, neither edge is a threefold level that lies clear of the other bands, so no split-off energy is given.", "Spins at the valence edge: the band's two branches lie within 1 meV of each other. Near Z they have no splitting that is linear in k, or one with a coefficient under 0.05 eV Å.", "Spins at the conduction edge: the band's two branches lie within 1 meV of each other. Near Z they have no splitting that is linear in k, or one with a coefficient under 0.05 eV Å. The fit gives about 0.036, which is too small to be resolved here."]}, "run_times": {"this_property": ["r²SCAN+SOC single point with band energies (40 atoms, 24 k-points, with a search for the band edges over many further k-points): 3.0 min on 16 vCPUs (AMD EPYC)."]}}